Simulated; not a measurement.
{"formula": "CaNiO3", "space_group": "P6_3/mmc", "property": "electric field gradients and quadrupole couplings", "method": {"name": "r²SCAN+U (U = 2.4 eV on Ni)", "program": "our DFT code", "known_error": "In our tests on 74 crystals, none a known magnet or with a U, 83 quadrupole couplings lay typically 10% from the measured ones, but small ones can be far off, and in four salts with nearly degenerate d orbitals Fe's Mössbauer splittings were mostly 1.6 to 3 times too large."}, "notes": ["The gradients are for atoms at rest. Vzz is the tensor's principal value of largest size. A coupling is the size of eQVzz/h, for the isotope's tabulated quadrupole moment Q (Stone, IAEA, INDC(NDS)-0833, 2021).", "The gradient at Ni is less sure than the known error says. In our repeats of gradients over 0.3 × 10²¹ V/m² that passed our other checks, our DFT code's and VASP's sizes differed by over a quarter at 17 of 48 sites of Ni and 12 of 44 of Ir, against 4% of all others.", "The remaining notes are on the crystal's structure and ground state.", "In a compound of low-spin Fe, Co or Ni without moments, the gap in r²SCAN+U can be too wide as well as too narrow."], "values": {"sites": {"Ca": {"Vzz_1e21_V_per_m2": 3.74, "asymmetry": 0.0, "isotope": "43Ca", "quadrupole_coupling_size_MHz": 3.69, "highest_NQR_line_MHz": 0.79}, "Ni": {"Vzz_1e21_V_per_m2": 1.59, "asymmetry": 0.0, "isotope": "61Ni", "quadrupole_coupling_size_MHz": 6.24, "highest_NQR_line_MHz": 3.12}, "O": {"Vzz_1e21_V_per_m2": -12.3, "asymmetry": 0.04, "Vzz_axis": "at right angles to c", "isotope": "17O", "quadrupole_coupling_size_MHz": 7.59, "highest_NQR_line_MHz": 2.28}}}, "structure": {"cell": {"a": 5.165, "c": 4.72}, "sites": [["Ca", "2c", "1/3", "2/3", 0.25], ["Ni", "2a", 0, 0, 0], ["O", "6h", 0.8406, 0.6812, 0.25]], "relaxed_in": "r²SCAN+U (U = 2.4 eV on Ni)", "starting_structure": "a calculated one from the Alexandria database"}, "ground_state": {"method": "r²SCAN+U", "program": "our DFT code", "energy_above_hull_meV_per_atom": 82, "magnetic_order": "none"}, "notes_on_the_results": {"notes": ["Among the atoms of O, Vzz lies along 3 different directions.", "By Löwdin's projections, O's p orbital along the axis of Vzz holds 1.84 electrons, and the two across it 1.54 each on average. These counts move charge from anions to cations, so they compare only between sites with like neighbours, and to about 0.03 electron. In our tests such counts followed large changes of a gradient, but not always those of about 10%.", "The remaining notes are on the crystal's structure and ground state.", "Another structure of this formula, one from our own calculations in space group P6_322, lies 71 meV per atom below the crystal."]}, "run_times": {"this_property": ["Our DFT code, r²SCAN+U single point with electric field gradients (10 atoms, 392 k-points): 9 s on 4 vCPUs (AMD EPYC).", "Our DFT code, r²SCAN+U single point (10 atoms, 392 k-points): 11 s on 4 vCPUs (AMD EPYC).", "Together these used 80 vCPU-seconds."]}}